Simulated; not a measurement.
{"subject": "Segregation of Ti in place of Mo to the coincidence interface of tetragonal MoSi2(110) with Ta-terminated WC-type TaN(0001)", "series": ["Guests in place of Mo at the coincidence interface of tetragonal MoSi2(110) with Ta-terminated WC-type TaN(0001), in which the guest changes", "Ti in place of Mo at the interfaces of MoSi2 (C11b), in which the other material or the faces that meet changes"], "method": "Plane-wave PAW r²SCAN, at a cutoff of 510 eV, with no spin–orbit coupling, zero-point energy or entropy. The periodic cell has 135 sites and one guest for every 0.71 nm² of the interface, 9.0 Å from its images. Its size is fixed, and its second interface, whose atoms are held, is 13.6 Å away across the MoSi2. The learned potential PET-MAD proposed forms at the interface from 45 starts. r²SCAN relaxed 7 of those forms, mostly the likeliest to be lowest. The perfect crystal, in a cell of 81 sites, was searched likewise. Throughout, the perfect crystal included, the guest replaces one Mo atom. It may prefer another sort of site, which isn't compared here. A guest beside a vacancy wasn't tried, and a large one may lie lower there. Nor was it tried on the sites of the TaN or inside that, where it may lie lower. Relaxations ran to 0.015 eV/Å, looser than the program's default, on 6 k-points with a Gaussian smearing of 0.25 eV. Each energy is a single point on 34 k-points, at a smearing of 0.15 eV, with a search for lower electronic states, extrapolated to no smearing. In those the program solves a few k-points and interpolates to the rest, which isn't its default, and the search's trials take a coarser mesh. The other cells' meshes are about as dense. The other methods are such single points on r²SCAN's lowest structures, scaled to their own volume of MoSi2: PBEsol (480 eV, lengths × 0.9978) and RPBE (480 eV, lengths × 1.0101). Neighbours are an element's atoms up to 1.25 times as far as its nearest. A segregation energy is a form's energy less that of the guest's lowest form in the perfect crystal, so a negative one means that the interface binds it. The perfect crystal's lowest form was also relaxed in r²SCAN in a cell of 432 sites. That changes its lowest energy by -0.06 eV in r²SCAN, -0.03 eV in PBEsol and -0.03 eV in RPBE, and the segregation energies count from there. Whether the guest would dissolve or precipitate isn't tested.", "known_errors": "In our tests on 6 cases at interfaces, twice the area moved the lowest segregation energy by 0.04 eV on average (8% of the mean size, and at most 0.11 eV), and the change in the work of separation by 0.07 eV on average (8% of the mean size, and at most 0.18 eV). Harder searches on other potentials found a form over 0.05 eV lower, in the bulk or at the interface, in none of 20 random cases, and on the faces in 4 of 20. None of those tests had a compound wire or SiO2. In MoSi2 and WSi2 a defect's energy can converge slowly with the cell's size. So a weak binding's sign may differ at a lower coverage. ", "lab_check": "Too few measurements could be compared to pass or fail our segregation energies at interfaces. Against the only one, a loosely measured enthalpy at Al's interface with Al₂O₃, r²SCAN bound the guest too weakly, by 57% of the measured size.", "clean_interface": {"method": "r²SCAN", "surface_cells_of_wire_and_partner": [4, 9], "angle_between_their_shortest_lattice_vectors_deg": 0.1, "wire_strain_percent": 0, "partner_principal_strains_percent": [2.8, 2.5], "wire_thickness_A": 13.6, "partner_thickness_A": 11.0, "wire_atoms_in_a_full_layer": 12, "wire_atoms_added_at_the_interface": 0, "wires_outer_layers": [{"atoms": 12, "spacing_from_the_partners_first_layer_A": 2.36}], "pairs_across_the_interface": {"Mo-N": {"shortest_A": 3.85}, "Mo-Ta": {"shortest_A": 2.56, "within_3.89_A": {"pairs_per_nm2": 24.0, "mean_A": 3.26}}, "Si-N": {"shortest_A": 3.72}, "Si-Ta": {"shortest_A": 2.53, "within_3.37_A": {"pairs_per_nm2": 25.4, "mean_A": 2.82}}}, "work_of_separation_J_m2": 4.58, "work_of_parting_one_layer_within_the_wire_J_m2": 3.77, "found_by": "learned potentials' searches over translations and the number of the wire's formula units, with the lowest forms relaxed in r²SCAN. The orientation and termination were chosen, and the interface was kept sharp."}, "in_the_perfect_crystal": [{"form": "in place of Mo", "r²SCAN": {"site_without_the_guest": {"neighbours": "10 Si at a mean 2.60 Å and 4 Mo at a mean 3.20 Å", "Voronoi_volume_A3": 13.3}, "guest_to_neighbours_A": {"Si": [2.59, 2.59, 2.6, 2.6, 2.6, 2.6, 2.6, 2.6, 2.6, 2.6], "Mo": [3.22, 3.22, 3.22, 3.22]}, "guest_Voronoi_volume_A3": 13.2, "largest_move_of_the_host_A": 0.03, "guest_Bader_charge_e": 1.19, "guest_Hirshfeld_moment_muB": 0.0}, "PBEsol": {"guest_Hirshfeld_moment_muB": 0.0}, "RPBE": {"guest_Hirshfeld_moment_muB": 0.0}}], "at_the_interface": [{"form": "in place of Mo, 1.2 Å from the plane", "such_places_per_nm2": 1.41, "r²SCAN": {"site_without_the_guest": {"neighbours": "8 Si at a mean 2.61 Å, 3 Ta at a mean 3.01 Å and 2 Mo at a mean 3.20 Å", "Voronoi_volume_A3": 14.2}, "guest_to_neighbours_A": {"Si": [2.56, 2.56, 2.59, 2.59, 2.6, 2.62, 2.63, 2.71], "Ta": [2.79, 2.82, 3.29], "Mo": [3.19, 3.26]}, "guest_Voronoi_volume_A3": 14.1, "largest_move_of_the_host_A": 0.04, "guest_Bader_charge_e": 1.15, "guest_Hirshfeld_moment_muB": 0.0, "segregation_energy_eV": -0.48}, "PBEsol": {"guest_Hirshfeld_moment_muB": 0.0}, "RPBE": {"guest_Hirshfeld_moment_muB": 0.0}}, {"form": "in place of Mo, 1.2 Å from the plane (the roomiest site)", "such_places_per_nm2": 1.41, "r²SCAN": {"site_without_the_guest": {"neighbours": "8 Si at a mean 2.63 Å, 1 Ta at a mean 2.56 Å and 2 Mo at a mean 3.19 Å", "Voronoi_volume_A3": 14.4}, "guest_to_neighbours_A": {"Ta": [2.55], "Si": [2.56, 2.6, 2.63, 2.63, 2.65, 2.67, 2.7, 2.74], "Mo": [3.2, 3.26]}, "guest_Voronoi_volume_A3": 14.6, "largest_move_of_the_host_A": 0.24, "guest_Bader_charge_e": 1.09, "guest_Hirshfeld_moment_muB": 0.0, "segregation_energy_eV": -0.42}}, {"form": "in place of Mo, 1.2 Å from the plane", "such_places_per_nm2": 1.41, "r²SCAN": {"site_without_the_guest": {"neighbours": "8 Si at a mean 2.61 Å, 3 Ta at a mean 3.04 Å and 2 Mo at a mean 3.20 Å", "Voronoi_volume_A3": 14.2}, "guest_to_neighbours_A": {"Si": [2.58, 2.58, 2.59, 2.59, 2.59, 2.61, 2.63, 2.68], "Ta": [2.73, 2.89, 3.4], "Mo": [3.2, 3.27]}, "guest_Voronoi_volume_A3": 14.1, "largest_move_of_the_host_A": 0.06, "guest_Bader_charge_e": 1.14, "guest_Hirshfeld_moment_muB": 0.0, "segregation_energy_eV": -0.42}}, {"form": "in place of Mo, 1.2 Å from the plane", "such_places_per_nm2": 1.41, "r²SCAN": {"site_without_the_guest": {"neighbours": "8 Si at a mean 2.59 Å, 3 Ta at a mean 3.07 Å and 2 Mo at a mean 3.17 Å", "Voronoi_volume_A3": 14.2}, "guest_to_neighbours_A": {"Si": [2.54, 2.54, 2.55, 2.55, 2.59, 2.62, 2.63, 2.65], "Ta": [2.75, 2.92, 3.44], "Mo": [3.18, 3.23]}, "guest_Voronoi_volume_A3": 14.0, "largest_move_of_the_host_A": 0.06, "guest_Bader_charge_e": 1.15, "guest_Hirshfeld_moment_muB": 0.0, "segregation_energy_eV": -0.32}}, {"form": "in place of Mo, 3.4 Å from the plane", "such_places_per_nm2": 1.41, "r²SCAN": {"site_without_the_guest": {"neighbours": "10 Si at a mean 2.63 Å and 4 Mo at a mean 3.22 Å", "Voronoi_volume_A3": 13.6}, "guest_to_neighbours_A": {"Si": [2.58, 2.58, 2.59, 2.6, 2.6, 2.6, 2.63, 2.65, 2.66, 2.71], "Mo": [3.15, 3.24, 3.25, 3.29]}, "guest_Voronoi_volume_A3": 13.5, "largest_move_of_the_host_A": 0.04, "guest_Bader_charge_e": 1.21, "guest_Hirshfeld_moment_muB": 0.0, "segregation_energy_eV": -0.3}}, {"form": "in place of Mo, 3.5 Å from the plane (the tightest site)", "such_places_per_nm2": 1.41, "r²SCAN": {"site_without_the_guest": {"neighbours": "10 Si at a mean 2.61 Å and 4 Mo at a mean 3.19 Å", "Voronoi_volume_A3": 13.2}, "guest_to_neighbours_A": {"Si": [2.42, 2.58, 2.58, 2.59, 2.59, 2.6, 2.61, 2.62, 2.63, 2.65], "Mo": [3.17, 3.21, 3.22, 3.24]}, "guest_Voronoi_volume_A3": 13.0, "largest_move_of_the_host_A": 0.05, "guest_Bader_charge_e": 1.17, "guest_Hirshfeld_moment_muB": 0.0, "segregation_energy_eV": -0.28}}], "lowest_form": {"segregation_energy_eV": {"r²SCAN": -0.48, "PBEsol": -0.41, "RPBE": -0.41}, "agreement": "The methods agree on the sign. In r²SCAN, PBEsol and RPBE the interface binds the guest. They span 0.07 eV, or 15% of the largest."}, "cohesion": {"method": "The cell is parted between its two materials by 13 Å of vacuum, with a dipole correction, and relaxed. The change in the work of separation is the guest's energy on the faces less that in its lowest form at the interface (Rice and Wang's measure), so a positive one strengthens it and a negative one embrittles it. This is ideal brittle parting, with no plasticity, and it matters only as far as the guest gathers there. r²SCAN relaxed 3 of the potential's forms on the faces. The two materials stay joined at the cell's second interface.", "lab_check": "This sort missed its lab check, of the sign of a guest's effect on adhesion. With the guest in the lowest form that counted on either face, r²SCAN (in some cases r²SCAN+rVV10) had the right sign in 12 of 13 cases where it lowers a measured adhesion, and in 6 of 11 where it raises one (3 of 11 before we found values on oxides' faces unsound, and stopped counting them). With the guest kept on the wire's face those were 9 of 13 and 9 of 11. Most of the measurements are loose, and a bare face can be far more reactive than a real one.", "doubts": ["Some of these results are doubtful; see the notes after them."], "with_the_guest_on_the_face_of_the_wire": {"form": "in place of Mo, in the outermost plane of the face of MoSi2", "r²SCAN": {"site_without_the_guest": {"neighbours": "8 Si at a mean 2.58 Å and 2 Mo at a mean 3.15 Å"}, "guest_to_neighbours_A": {"Si": [2.64, 2.64, 2.66, 2.66, 2.66, 2.66, 2.67, 2.67], "Mo": [3.29, 3.29]}, "largest_move_of_the_host_A": 0.09, "guest_Bader_charge_e": 1.23, "guest_Hirshfeld_moment_muB": 0.0, "change_in_work_function_eV": -0.21, "segregation_energy_eV": -0.92}, "PBEsol": {"guest_Hirshfeld_moment_muB": 0.0}, "RPBE": {"guest_Hirshfeld_moment_muB": 0.0}, "change_in_work_of_separation_eV_per_guest": {"r²SCAN": -0.44, "PBEsol": -0.4, "RPBE": -0.4}, "at_this_coverage": {"r²SCAN": {"J_m2": -0.1, "percent_of_the_clean_work": -2.2}}, "agreement": "The methods agree on the sign. In r²SCAN, PBEsol and RPBE it lowers the work of separation of the interface. They span 0.04 eV, or 9% of the largest."}, "with_the_guest_on_the_face_of_the_other_material": {"form": "2.0 Å beyond the outermost plane of the face of TaN, with one Mo site left empty on the other face", "r²SCAN": {"site_without_the_guest": {"neighbours": "8 Si at a mean 2.58 Å and 2 Mo at a mean 3.15 Å"}, "guest_to_neighbours_A": {"Ta": [2.71, 2.72, 2.72]}, "largest_move_of_the_host_A": 0.17, "guest_Bader_charge_e": 0.44, "guest_Hirshfeld_moment_muB": 1.69, "change_in_work_function_eV": -1.33, "segregation_energy_eV": 0.74}, "PBEsol": {"guest_Hirshfeld_moment_muB": 1.54}, "RPBE": {"guest_Hirshfeld_moment_muB": 1.58}, "change_in_work_of_separation_eV_per_guest": {"r²SCAN": 1.23, "PBEsol": 1.78, "RPBE": 1.35}, "at_this_coverage": {"r²SCAN": {"J_m2": 0.28, "percent_of_the_clean_work": 6.1}}, "agreement": "The methods agree on the sign. In r²SCAN, PBEsol and RPBE it raises the work of this parting, which isn't the easiest. They span 0.55 eV, or 31% of the largest."}, "notes_on_the_results": {"doubts": ["In r²SCAN, on the faces, the cell without the guest is magnetic, which may be an artefact.", "The clean MoSi2 parts more easily within itself, so this isn't where the joint would break, and its own atoms may also gain by staying on the other face."]}}, "structure": {"about": "The lowest form at the interface, relaxed in r²SCAN, in Å, from the guest outwards. The interface is normal to z.", "cell": [[9.035, 0.0, 0.0], [4.496, 7.837, 0.0], [-0.118, 0.205, 24.664]], "atoms": "Ti 0.00 0.00 0.00; Si -2.16 1.36 0.07; Si 2.16 1.37 0.07; Si -1.13 -0.60 -2.25; Si -0.04 -2.58 -0.27; Si 1.12 0.71 -2.24; Si -2.25 -1.34 0.09; Si 2.28 -1.31 0.09; Si 0.00 2.70 -0.27; Ta 1.51 -0.17 2.34; Ta -1.57 -0.17 2.34; Mo 1.15 -1.90 -2.29; Mo -1.15 2.01 -2.30; Ta -0.03 2.40 2.25; Ta 0.01 -2.79 2.26; N -0.02 0.65 3.76; Si 3.40 -0.57 -2.23; Si -3.40 0.72 -2.25; Si -1.16 -3.23 -2.34; Si 1.14 3.34 -2.35; Mo -3.40 -1.89 -2.27; Mo -2.28 -3.89 -0.05; Mo 4.51 0.20 -0.03; N -1.51 -1.94 3.80; N 1.49 -1.96 3.80; Ta 3.07 2.38 2.35; Mo 0.00 0.06 -4.55; Mo 3.38 2.03 -2.31; Ta -3.13 2.39 2.33; Ta -2.99 -2.82 2.40; N 3.00 0.65 3.81; N -3.04 0.65 3.82; Si -4.50 -2.50 0.17; Ta -4.52 -0.35 2.47; N 1.49 3.27 3.78; Si -2.28 -1.25 -4.52; Si 0.02 -2.54 -4.56; N -1.54 3.27 3.78; Si 2.25 -1.24 -4.55; Si 2.27 1.37 -4.53; Si 4.47 2.76 0.06; Si -2.26 1.37 -4.56; Si -0.03 2.66 -4.56; Ta 1.49 -0.22 5.22; Ta -1.52 -0.22 5.22; Ta -0.02 2.39 5.19; Ta -0.01 -2.83 5.20; N -4.53 -2.02 3.88; Mo 2.27 -3.86 -4.54; Mo -2.26 -3.85 -4.57; Mo 4.51 0.06 -4.55; Ta 2.99 2.39 5.20; Ta -3.03 2.39 5.21; Ta -3.02 -2.84 5.23; N -0.02 0.64 6.64; N 4.50 3.27 3.80; Si -5.64 -3.20 -2.26; Si -4.51 -2.54 -4.53; Si -1.12 -0.58 -6.79; Si 4.49 2.66 -4.54; Si 5.64 3.32 -2.27; Si 1.12 0.72 -6.80; Ta -4.53 -0.23 5.25; N -1.51 -1.96 6.65; N 1.49 -1.97 6.66; Ta -6.06 -2.83 2.41; Mo 1.13 -1.89 -6.82; Mo -1.14 2.03 -6.82; N 2.99 0.64 6.65; N -3.02 0.64 6.67; N 1.47 3.25 6.63; N -1.53 3.26 6.65; Si -1.14 -3.21 -6.83; Si 3.39 -0.57 -6.82; Si -3.42 0.71 -6.82; Si 1.13 3.33 -6.82; Mo -6.74 -3.89 -0.03; Mo -3.39 -1.90 -6.80; Mo 3.37 2.03 -6.82; Ta 1.50 -0.23 8.08; Ta -1.51 -0.23 8.10; N -4.53 -1.97 6.67; Ta -0.03 2.39 8.06; Ta -6.03 -2.85 5.24; Ta 0.00 -2.84 8.08; N 4.50 3.26 6.64; Ta 2.98 2.39 8.05; Ta -3.03 2.39 8.09; Ta -3.02 -2.83 8.07; Mo 0.00 0.08 -9.07; Ta -4.53 -0.23 8.10; Si -2.30 -1.26 -9.02; Si -5.66 -3.21 -6.80; Si -0.01 -2.54 -9.08; Si 5.63 3.33 -6.80; Si 2.24 -1.24 -9.09; Si -2.27 1.38 -9.09; Si -0.01 2.68 -9.09; Si 2.27 1.38 -9.13; N 0.00 0.63 9.50; N -1.49 -1.97 9.50; N 1.49 -1.97 9.54; N 3.00 0.65 9.49; N -3.01 0.65 9.51; N 1.44 3.28 9.42; Mo 2.25 -3.85 -9.06; Mo 4.51 0.06 -9.08; Mo -2.25 -3.86 -9.10; N -1.53 3.24 9.53; Si -4.50 -2.53 -9.02; Si 4.50 2.67 -9.11; Ta -6.03 -2.84 8.12; N -4.52 -1.96 9.53; N 4.49 3.24 9.49; Ta 1.55 -0.24 10.95; Ta -0.03 2.35 10.89; Ta -1.47 -0.23 11.05; Si -1.17 -0.61 -11.10; Ta 0.01 -2.90 10.95; Ta 2.88 2.46 10.84; Si 1.06 0.78 -11.44; Mo 1.08 -1.87 -11.32; Mo -1.16 2.07 -11.33; Ta -3.08 2.30 10.98; Ta -2.99 -2.82 10.90; Ta -4.50 -0.16 10.95; Si 3.35 -0.65 -11.42; Si -3.33 0.65 -11.43; Si -1.22 -3.17 -11.45; Mo -3.43 -1.90 -11.31; Mo 3.49 1.96 -11.33; Si 1.17 3.32 -11.55; Si -5.61 -3.21 -11.10; Ta -6.01 -2.87 11.06; Si 5.67 3.43 -11.42"}, "run_times": ["relaxations with the learned potential PET-MAD, which propose the guest's sites, 3 runs (81 to 135 atoms): 56 to 114 s each on 16 vCPUs (AMD EPYC, Intel Xeon).", "r²SCAN relaxation, 12 runs (81 to 135 atoms): 53 to 1,028 s each on 8 vCPUs (AMD EPYC, Intel Xeon).", "r²SCAN single point, with a search for lower electronic states, in the DFT code, 4 runs (81 atoms): 231 to 1,288 s each on 8 vCPUs (AMD EPYC, Intel Xeon).", "PBEsol stresses of the perfect crystal, for its lattice, in the DFT code (3 atoms): 20 s on 16 vCPUs (AMD EPYC).", "PBEsol single point, with a search for lower electronic states, in the DFT code, 4 runs (81 atoms): 135 to 254 s each on 8 vCPUs (AMD EPYC, Intel Xeon).", "RPBE stresses of the perfect crystal, for its lattice, in the DFT code (3 atoms): 19 s on 16 vCPUs (AMD EPYC).", "RPBE single point, with a search for lower electronic states, in the DFT code, 4 runs (81 atoms): 134 to 405 s each on 8 vCPUs (AMD EPYC).", "r²SCAN single point, with a search for lower electronic states, in the DFT code, 7 runs (135 atoms): 566 to 910 s each on 16 vCPUs (AMD EPYC, Intel Xeon).", "PBEsol single point, with a search for lower electronic states, in the DFT code (135 atoms): 874 s on 16 vCPUs (Intel Xeon).", "PBEsol single point, with a search for lower electronic states, in the DFT code, 2 runs (135 atoms): 23 to 97 s each on one H200.", "RPBE single point, with a search for lower electronic states, in the DFT code (135 atoms): 296 s on 16 vCPUs (AMD EPYC).", "RPBE single point, with a search for lower electronic states, in the DFT code, 2 runs (135 atoms): 31 to 83 s each on one H200.", "r²SCAN relaxation, in which at least one calculation stopped for want of memory, 5 runs: 619 to 874 s each on 8 vCPUs (AMD EPYC, Intel Xeon).", "r²SCAN relaxation (135 atoms): 16 s on one H200.", "r²SCAN relaxation, 4 runs (135 atoms): 351 to 510 s each on 16 vCPUs (Intel Xeon, Intel Xeon 6975P-C).", "r²SCAN single point, with a search for lower electronic states, in the DFT code (135 atoms): 166 s on one H200.", "r²SCAN single point, with a search for lower electronic states, in the DFT code, 5 runs (135 to 432 atoms): 69 to 177 s each on one H100.", "r²SCAN relaxation, 2 runs (135 to 432 atoms): 17 to 47 s each on one H100.", "PBEsol single point, with a search for lower electronic states, in the DFT code, 4 runs (135 to 432 atoms): 28 to 79 s each on one H100.", "RPBE single point, with a search for lower electronic states, in the DFT code, 4 runs (135 to 432 atoms): 31 to 71 s each on one H100.", "rev-vdW-DF2 stresses of the perfect crystal, for its lattice, in the DFT code (3 atoms): 36 s on 16 vCPUs (Intel Xeon).", "rev-vdW-DF2 single point, with a search for lower electronic states, in the DFT code, 2 runs (81 atoms): 227 to 248 s each on 8 vCPUs (AMD EPYC, Intel Xeon).", "rev-vdW-DF2 single point, with a search for lower electronic states, in the DFT code, 2 runs (432 atoms): 33 to 35 s each on one H100."]}